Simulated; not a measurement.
{"material": "Ga on InAlP₂(110)", "family": "semiconductors under one contact", "design": {"semiconductor": "InAlP2", "face": "(110)", "contact": "Ga"}, "name": "Ga on InAlP₂(110)", "semiconductor": "InAlP2", "semiconductor_face": "(110)", "contact": "Ga", "contact_structure": "α-gallium", "contact_space_group": "Cmce", "spin": "none, so any magnetic order is left out", "terminating_element": null, "segregated_element": null, "method": "Periodic cells of alternating semiconductor and contact, each with two interfaces and its own orientation of the contact, which takes the strain. The learned potential PET-MAD chose each cell's endings and arrangement. Our DFT code then relaxed all but the semiconductor's middle in r²SCAN (PAW, 480 eV). A barrier joins r²SCAN's Fermi level to the bulk's HSE06 band edges through the electrostatic potential in that middle, with spin–orbit coupling in the valence edge. It and the interface energy are means of the cell's two interfaces. The interface energy is against the bulk semiconductor and the strained contact, whose strain energy is the learned potential's, at the chemical potentials given, which are in the middle of any range that is left free, and against the pure element for any added atoms. That with no reservoir has each cell at the potentials that favour it least, of those that the two crystals allow with the difference between the two mixed elements held as given. A relaxation has settled once its forces are under 0.12 eV/Å and the next step promises under 0.03 eV, or once they are under 0.35 eV/Å and two steps have gained under 0.03 eV.", "check_against_measurements": {"summary": "The calculated electron barriers were compared with 84 published values, for cleanly laid metals and a few silicides on 16 semiconductors, and their difference between two semiconductors under one contact was 0.42 eV off (root mean square), or 0.38 eV without two partly finished cases. Diamond, SiC, GaN and ZnO were then set aside, as their barriers had been 0.6 to 1.2 eV off in separate checks of changing the contact, and on the other eleven it was 0.30 eV off, against 0.58 eV for predicting none, with barriers that were 0.16 eV too low on average, and nearly 0.4 eV on ZnS, ZnTe and CdTe. The difference between two contacts on one III–V crystal was worse than predicting none, and so was that between two nitrides or other such compounds on Si or Ge. On Ge, counting a later comparison, six of the seven contacts that were calculated under 0.35 eV measure 0.49 to 0.60. The ordered alloys, InAs, GaSb, AlSb, AlP, BP, BAs, BeTe, CdSe, the polar faces of CdS, compound contacts on any of these but Si and Ge, hole barriers, interface energies and the effect of changing the face are unchecked.", "properties": {"electron barrier": {"bar": "missed, with an error in a change of 0.42 eV, against a bar of 0.40 and 1.50 for predicting no change, once two partly finished cases are counted", "least_change_taken_as_resolved": "0.45 eV"}}, "failed": {"a barrier's change between two contacts on one III–V crystal": "an error in a change of 0.22 eV, against a bar of 0.40 and 0.17 for predicting no change", "a barrier's change between two nitrides or other such compounds on Si or Ge": "an error in a change of 0.36 eV, against a bar of 0.40 and 0.26 for predicting no change"}}, "notes": ["every interface is clean and at 0 K; the search lets the outer 3 to 4 Å of each crystal mix, which for a reactive metal can take up most or all of the contact, as that may be only 11 Å thick", "the search is short and can miss the lowest arrangement, and the barriers have no image lowering or band bending", "the k-mesh is shifted to leave out the zone's centre, so states at a band's very edge aren't sampled; a negative barrier means that the Fermi level lies in the band, and its size is rough", "VASP supplied the band edges' small steps from the k-mesh to the true extrema, and the spin–orbit shift", "the two mixed elements' chemical potentials differ as the energies of formation of InP and AlP do, or as nearly as the contact allows", "InAlP₂ is an ordered crystal, which stands for the alloy with equal parts"], "caution": "Some of these results are doubtful; see the notes after them.", "electron_barrier_eV": 1.21, "hole_barrier_eV": 1.02, "hse06_band_gap_eV": 2.23, "interface_energy_J_per_m2": 0.46, "interface_energy_with_no_reservoir_J_per_m2": 0.57, "values_are": "means over the cells", "cells_without_a_result": 0, "barrier_standard_error_eV": 0.07, "barrier_standard_error_is": "from the 0.14 eV by which such a contact's cells usually scatter", "chemical_potentials_against_the_elements_eV": {"In": -0.36, "Al": -1.1, "P": -0.36, "Ga": 0.0}, "cells": [{"contact_face": "(001)", "contact_strains_percent": [5.6, 1.9], "area_angstrom2": 91.3, "formula": "Al24Ga59In25P53", "electron_barrier_eV": 1.21, "hole_barrier_eV": 1.02, "interface_energy_J_per_m2": 0.37, "k_mesh": [4, 2, 1], "largest_force_eV_per_angstrom": 0.062, "relaxation_settled": true, "thickest_mixed_layer_angstrom": 0.2, "contact_atoms": 59, "contact_atoms_over_3.6_angstrom_from_the_semiconductors": 39, "structure_from_the_learned_potential": {"lattice_angstrom": [[-8.024, 0.0, 0.0], [-4.012, -11.384, 0.0], [0.179, -2.178, 38.686]], "species": ["Ga", "Ga", "Ga", "Ga", "Ga", "Ga", "Ga", "Ga", "Ga", "Ga", "Ga", "Ga", "Ga", "Ga", "Ga", "Ga", "Ga", "Ga", "Ga", "In", "Ga", "Ga", "P", "P", "P", "P", "P", "P", "P", "Al", "P", "Al", "Al", "Al", "In", "In", "In", "In", "P", "P", "P", "P", "Al", "P", "Al", "P", "Al", "P", "Al", "P", "In", "In", "In", "In", "P", "P", "P", "P", "Al", "P", "Al", "P", "Al", "P", "Al", "P", "In", "In", "In", "In", "P", "P", "P", "P", "Al", "P", "Al", "P", "Al", "P", "Al", "P", "In", "In", "In", "In", "P", "P", "P", "P", "Al", "P", "Al", "P", "Al", "P", "Al", "P", "P", "P", "P", "P", "In", "In", "In", "In", "Al", "Al", "Al", "Al", "P", "P", "P", "P", "P", "P", "P", "P", "In", "In", "In", "In", "Ga", "Ga", "Ga", "P", "Ga", "Ga", "Ga", "Ga", "Ga", "Ga", "Ga", "Ga", "Ga", "Ga", "Ga", "Ga", "Ga", "Ga", "Ga", "Ga", "Ga", "Ga", "Ga", "Ga", "Ga", "Ga", "Ga", "Ga", "Ga", "Ga", "Ga", "Ga", "Ga", "Ga", "Ga", "Ga", "Ga", "Ga", "Ga"], "cartesian_positions_angstrom": [[-8.408, -1.236, -16.217], [-3.957, -3.949, -16.147], [-4.595, -7.263, -15.771], [-7.872, -10.347, -15.731], [-7.306, -7.259, -15.816], [-2.739, -1.652, -15.518], [-9.924, -8.043, -15.616], [-7.847, -4.451, -15.555], [-6.009, -2.338, -15.467], [-3.928, -9.904, -15.575], [-6.06, -9.153, -14.459], [-5.671, -4.626, -14.24], [-2.094, -3.932, -14.229], [-4.505, -0.744, -13.894], [-9.809, -9.927, -13.937], [-8.863, -6.246, -13.958], [-7.315, -0.555, -13.975], [-3.556, -6.071, -13.81], [-6.048, -8.481, -12.092], [-5.977, -3.107, -12.02], [-1.994, -2.841, -12.022], [-9.998, -8.596, -11.872], [-8.034, -1.506, -11.928], [-8.084, -7.138, -11.868], [-3.97, -7.25, -11.804], [-3.943, -1.52, -11.766], [-6.019, -10.011, -10.216], [-1.998, -4.34, -10.14], [-10.019, -10.098, -10.069], [-8.033, 0.013, -10.078], [-6.011, -4.523, -9.941], [-3.984, 0.024, -9.998], [-3.96, -5.736, -9.979], [-8.068, -5.712, -9.981], [-6.01, -8.561, -8.084], [-1.999, -2.857, -8.056], [-6.018, -2.832, -8.036], [-10.029, -8.571, -8.032], [-8.033, -1.269, -8.048], [-3.994, -1.285, -8.006], [-8.035, -7.015, -7.998], [-3.99, -7.01, -7.984], [-8.024, -5.692, -6.018], [-10.03, -10.09, -6.018], [-4.012, -5.692, -6.018], [-6.018, -10.09, -6.018], [-4.012, 0.0, -6.018], [-6.018, -4.398, -6.018], [-8.024, 0.0, -6.018], [-2.006, -4.398, -6.018], [-10.03, -8.538, -4.012], [-6.018, -8.538, -4.012], [-6.018, -2.846, -4.012], [-2.006, -2.846, -4.012], [-8.024, -6.986, -4.012], [-4.012, -6.986, -4.012], [-4.012, -1.294, -4.012], [-8.024, -1.294, -4.012], [-8.024, -5.692, -2.006], [-10.03, -10.09, -2.006], [-4.012, -5.692, -2.006], [-6.018, -10.09, -2.006], [-4.012, 0.0, -2.006], [-6.018, -4.398, -2.006], [-8.024, 0.0, -2.006], [-2.006, -4.398, -2.006], [-10.03, -8.538, 0.0], [-6.018, -8.538, 0.0], [-6.018, -2.846, 0.0], [-2.006, -2.846, 0.0], [-8.024, -6.986, 0.0], [-4.012, -6.986, 0.0], [-4.012, -1.294, 0.0], [-8.024, -1.294, 0.0], [-8.024, -5.692, 2.006], [-10.03, -10.09, 2.006], [-4.012, -5.692, 2.006], [-6.018, -10.09, 2.006], [-4.012, 0.0, 2.006], [-6.018, -4.398, 2.006], [-8.024, 0.0, 2.006], [-2.006, -4.398, 2.006], [-10.03, -8.538, 4.012], [-6.018, -8.538, 4.012], [-6.018, -2.846, 4.012], [-2.006, -2.846, 4.012], [-8.024, -6.986, 4.012], [-4.012, -6.986, 4.012], [-4.012, -1.294, 4.012], [-8.024, -1.294, 4.012], [-8.024, -5.692, 6.018], [-10.03, -10.09, 6.018], [-4.012, -5.692, 6.018], [-6.018, -10.09, 6.018], [-4.012, 0.0, 6.018], [-6.018, -4.398, 6.018], [-8.024, 0.0, 6.018], [-2.006, -4.398, 6.018], [-4.021, -7.002, 8.017], [-8.025, -7.022, 7.984], [-4.019, -1.288, 8.012], [-8.02, -1.288, 8.033], [-6.018, -2.843, 8.036], [-2.011, -2.838, 8.018], [-10.043, -8.553, 8.046], [-6.017, -8.574, 8.072], [-8.03, -5.689, 9.935], [-4.031, -5.716, 10.018], [-4.044, 0.008, 10.007], [-7.996, -0.003, 10.05], [-6.03, -4.426, 10.022], [-2.017, -4.399, 10.022], [-10.03, -10.059, 10.104], [-6.017, -10.138, 10.1], [-4.149, -1.4, 11.911], [-7.962, -7.016, 11.88], [-4.074, -7.081, 11.979], [-7.956, -1.314, 12.039], [-2.031, -2.74, 11.978], [-6.096, -3.09, 12.193], [-10.024, -8.491, 12.149], [-6.039, -8.696, 12.221], [-7.99, -5.533, 13.668], [-3.932, -5.916, 14.03], [-4.504, -0.47, 14.025], [-2.021, -4.453, 13.834], [-7.312, -0.174, 14.058], [-6.977, -9.814, 14.449], [-5.892, -4.513, 14.569], [-9.622, -9.562, 14.563], [-4.738, -10.12, 15.648], [-5.898, -2.086, 15.462], [-10.0, -7.16, 15.592], [-4.438, -7.47, 16.255], [-2.845, -0.763, 15.962], [-2.013, -3.298, 15.838], [-6.957, -8.226, 16.418], [-7.941, -5.791, 16.312], [-8.26, -1.474, 16.279], [-4.313, -3.673, 16.681], [-10.428, -9.677, 16.972], [-4.53, -5.657, 18.196], [-8.376, -8.289, 18.658], [-4.319, -10.851, 18.344], [-4.415, -1.269, 18.088], [-8.52, -3.76, 17.903], [-6.933, -5.844, 18.764], [-10.93, -7.764, 18.579], [-6.867, -10.446, 18.112], [-6.865, -1.668, 18.48], [-2.853, -3.313, 18.9], [-2.789, -5.63, 20.191], [-6.908, -7.852, 20.792], [-11.032, -10.296, 20.667], [-2.94, -1.078, 20.444], [-6.741, -3.559, 20.289], [-8.426, -5.592, 20.889], [-4.383, -7.982, 20.721], [-8.381, -10.226, 20.576], [-8.387, -1.277, 20.68], [-4.318, -3.458, 21.19]]}, "structure_relaxed_in_r2scan": {"lattice_angstrom": [[-8.024, 0.0, 0.0], [-4.012, -11.384, 0.0], [0.165, -2.07, 38.7]], "species": ["Ga", "Ga", "Ga", "Ga", "Ga", "Ga", "Ga", "Ga", "Ga", "Ga", "Ga", "Ga", "Ga", "Ga", "Ga", "Ga", "Ga", "Ga", "Ga", "In", "Ga", "Ga", "P", "P", "P", "P", "P", "P", "P", "Al", "P", "Al", "Al", "Al", "In", "In", "In", "In", "P", "P", "P", "P", "Al", "P", "Al", "P", "Al", "P", "Al", "P", "In", "In", "In", "In", "P", "P", "P", "P", "Al", "P", "Al", "P", "Al", "P", "Al", "P", "In", "In", "In", "In", "P", "P", "P", "P", "Al", "P", "Al", "P", "Al", "P", "Al", "P", "In", "In", "In", "In", "P", "P", "P", "P", "Al", "P", "Al", "P", "Al", "P", "Al", "P", "P", "P", "P", "P", "In", "In", "In", "In", "Al", "Al", "Al", "Al", "P", "P", "P", "P", "P", "P", "P", "P", "In", "In", "In", "In", "Ga", "Ga", "Ga", "P", "Ga", "Ga", "Ga", "Ga", "Ga", "Ga", "Ga", "Ga", "Ga", "Ga", "Ga", "Ga", "Ga", "Ga", "Ga", "Ga", "Ga", "Ga", "Ga", "Ga", "Ga", "Ga", "Ga", "Ga", "Ga", "Ga", "Ga", "Ga", "Ga", "Ga", "Ga", "Ga", "Ga", "Ga", "Ga"], "cartesian_positions_angstrom": [[-8.413, -1.285, -16.259], [-3.914, -4.079, -16.134], [-4.591, -7.291, -15.798], [-7.947, -10.16, -15.727], [-7.37, -7.333, -15.828], [-2.752, -1.654, -15.531], [-9.994, -7.996, -15.54], [-7.816, -4.518, -15.543], [-5.903, -2.369, -15.464], [-3.956, -9.938, -15.608], [-6.031, -9.122, -14.449], [-5.676, -4.647, -14.206], [-2.081, -3.952, -14.288], [-4.462, -0.7, -13.911], [-9.879, -9.946, -13.942], [-8.874, -6.222, -13.917], [-7.321, -0.64, -14.019], [-3.574, -6.081, -13.797], [-6.045, -8.478, -12.07], [-5.972, -3.083, -12.011], [-2.0, -2.848, -12.065], [-10.007, -8.611, -11.853], [-8.041, -1.502, -11.946], [-8.097, -7.148, -11.864], [-3.968, -7.25, -11.786], [-3.947, -1.507, -11.778], [-6.018, -10.011, -10.202], [-2.005, -4.328, -10.151], [-10.021, -10.106, -10.049], [-8.034, 0.006, -10.079], [-6.017, -4.52, -9.953], [-3.982, 0.022, -9.992], [-3.958, -5.726, -9.971], [-8.082, -5.705, -9.98], [-6.011, -8.561, -8.081], [-2.001, -2.861, -8.061], [-6.021, -2.833, -8.041], [-10.03, -8.564, -8.026], [-8.036, -1.276, -8.048], [-3.997, -1.293, -8.004], [-8.035, -7.014, -7.996], [-3.995, -7.012, -7.98], [-8.024, -5.692, -6.018], [-10.03, -10.09, -6.018], [-4.012, -5.692, -6.018], [-6.018, -10.09, -6.018], [-4.012, 0.0, -6.018], [-6.018, -4.398, -6.018], [-8.024, 0.0, -6.018], [-2.006, -4.398, -6.018], [-10.03, -8.538, -4.012], [-6.018, -8.538, -4.012], [-6.018, -2.846, -4.012], [-2.006, -2.846, -4.012], [-8.024, -6.986, -4.012], [-4.012, -6.986, -4.012], [-4.012, -1.294, -4.012], [-8.024, -1.294, -4.012], [-8.024, -5.692, -2.006], [-10.03, -10.09, -2.006], [-4.012, -5.692, -2.006], [-6.018, -10.09, -2.006], [-4.012, 0.0, -2.006], [-6.018, -4.398, -2.006], [-8.024, 0.0, -2.006], [-2.006, -4.398, -2.006], [-10.03, -8.538, 0.0], [-6.018, -8.538, 0.0], [-6.018, -2.846, 0.0], [-2.006, -2.846, 0.0], [-8.024, -6.986, 0.0], [-4.012, -6.986, 0.0], [-4.012, -1.294, 0.0], [-8.024, -1.294, 0.0], [-8.024, -5.692, 2.006], [-10.03, -10.09, 2.006], [-4.012, -5.692, 2.006], [-6.018, -10.09, 2.006], [-4.012, 0.0, 2.006], [-6.018, -4.398, 2.006], [-8.024, 0.0, 2.006], [-2.006, -4.398, 2.006], [-10.03, -8.538, 4.012], [-6.018, -8.538, 4.012], [-6.018, -2.846, 4.012], [-2.006, -2.846, 4.012], [-8.024, -6.986, 4.012], [-4.012, -6.986, 4.012], [-4.012, -1.294, 4.012], [-8.024, -1.294, 4.012], [-8.024, -5.692, 6.018], [-10.03, -10.09, 6.018], [-4.012, -5.692, 6.018], [-6.018, -10.09, 6.018], [-4.012, 0.0, 6.018], [-6.018, -4.398, 6.018], [-8.024, 0.0, 6.018], [-2.006, -4.398, 6.018], [-4.019, -7.008, 8.019], [-8.026, -7.03, 7.977], [-4.017, -1.295, 8.009], [-8.02, -1.295, 8.034], [-6.015, -2.844, 8.034], [-2.011, -2.841, 8.014], [-10.042, -8.56, 8.05], [-6.014, -8.578, 8.071], [-8.026, -5.69, 9.922], [-4.025, -5.726, 10.026], [-4.044, -0.015, 10.012], [-7.99, -0.008, 10.05], [-6.022, -4.426, 10.02], [-2.015, -4.394, 10.015], [-10.021, -10.063, 10.111], [-6.019, -10.148, 10.092], [-4.169, -1.422, 11.932], [-7.953, -7.029, 11.858], [-4.086, -7.092, 11.995], [-7.976, -1.303, 12.063], [-2.045, -2.758, 11.978], [-6.13, -3.093, 12.188], [-10.02, -8.484, 12.147], [-6.052, -8.713, 12.206], [-7.93, -5.468, 13.576], [-3.941, -5.948, 14.06], [-4.492, -0.446, 14.035], [-2.009, -4.507, 13.802], [-7.298, -0.213, 14.078], [-6.988, -9.778, 14.478], [-5.87, -4.515, 14.617], [-9.644, -9.546, 14.577], [-4.7, -10.116, 15.624], [-5.84, -2.071, 15.504], [-9.976, -7.141, 15.593], [-4.398, -7.529, 16.318], [-2.841, -0.816, 15.96], [-1.961, -3.361, 15.788], [-6.93, -8.194, 16.453], [-7.904, -5.779, 16.295], [-8.264, -1.508, 16.239], [-4.215, -3.621, 16.711], [-10.397, -9.666, 17.029], [-4.546, -5.575, 18.18], [-8.419, -8.375, 18.645], [-4.317, -10.808, 18.353], [-4.423, -1.304, 18.098], [-8.519, -3.788, 17.901], [-6.946, -5.858, 18.789], [-10.964, -7.683, 18.593], [-6.858, -10.476, 18.169], [-6.895, -1.682, 18.455], [-2.792, -3.241, 18.968], [-2.802, -5.601, 20.169], [-6.938, -7.835, 20.764], [-11.022, -10.254, 20.682], [-2.977, -1.114, 20.538], [-6.736, -3.54, 20.265], [-8.445, -5.57, 20.904], [-4.437, -7.976, 20.683], [-8.428, -10.23, 20.588], [-8.408, -1.227, 20.618], [-4.304, -3.489, 21.154]]}}, {"contact_face": "(010)", "contact_strains_percent": [-0.5, -5.3], "area_angstrom2": 114.2, "formula": "Al30Ga93In32P67", "electron_barrier_eV": 1.17, "hole_barrier_eV": 1.06, "interface_energy_J_per_m2": 0.46, "k_mesh": [4, 2, 1], "largest_force_eV_per_angstrom": 0.034, "relaxation_settled": true, "thickest_mixed_layer_angstrom": 3.6, "contact_atoms": 93, "contact_atoms_over_3.6_angstrom_from_the_semiconductors": 66, "structure_from_the_learned_potential": {"lattice_angstrom": [[-8.024, 5.692, 0.0], [-4.012, -11.384, 0.0], [3.611, 0.528, 41.825]], "species": ["Ga", "Ga", "Ga", "Ga", "Ga", "Ga", "Ga", "Ga", "Ga", "In", "Ga", "Ga", "Ga", "Ga", "Ga", "Ga", "Ga", "Ga", "Ga", "Ga", "Ga", "In", "Ga", "P", "Ga", "Ga", "P", "Ga", "P", "P", "P", "P", "P", "P", "P", "Al", "P", "Al", "Al", "Al", "Al", "In", "In", "In", "In", "In", "P", "P", "P", "P", "P", "Al", "P", "Al", "P", "Al", "P", "Al", "P", "Al", "P", "In", "In", "In", "In", "In", "P", "P", "P", "P", "P", "Al", "P", "Al", "P", "Al", "P", "Al", "P", "Al", "P", "In", "In", "In", "In", "In", "P", "P", "P", "P", "P", "Al", "P", "Al", "P", "Al", "P", "Al", "P", "Al", "P", "In", "In", "In", "In", "In", "P", "P", "P", "P", "P", "Al", "P", "Al", "P", "Al", "P", "Al", "P", "Al", "P", "P", "P", "P", "P", "P", "In", "In", "In", "In", "In", "Al", "Al", "Al", "Al", "Al", "P", "P", "P", "P", "P", "P", "P", "P", "P", "In", "P", "In", "In", "In", "In", "Ga", "Ga", "Ga", "P", "Ga", "P", "Ga", "Ga", "Ga", "Ga", "Ga", "Ga", "Ga", "Ga", "Ga", "Ga", "Ga", "Ga", "Ga", "Ga", "Ga", "Ga", "Ga", "Ga", "Ga", "Ga", "Ga", "Ga", "Ga", "Ga", "Ga", "Ga", "Ga", "Ga", "Ga", "Ga", "Ga", "Ga", "Ga", "Ga", "Ga", "Ga", "Ga", "Ga", "Ga", "Ga", "Ga", "Ga", "Ga", "Ga", "Ga", "Ga", "Ga", "Ga", "Ga", "Ga", "Ga", "Ga", "Ga", "Ga", "Ga", "Ga", "Ga", "Ga", "Ga", "Ga", "Ga", "Ga", "Ga", "Ga", "Ga"], "cartesian_positions_angstrom": [[-9.217, -2.85, -15.964], [-5.612, 0.158, -15.9], [-2.218, -6.067, -15.715], [-6.091, -6.073, -15.64], [-4.376, -8.388, -15.491], [-2.122, -0.539, -15.504], [-7.452, -8.216, -15.553], [-5.504, -2.394, -15.549], [-7.973, 1.021, -15.516], [-6.149, 4.33, -15.414], [-8.815, 3.162, -14.7], [-3.252, -3.708, -14.678], [-7.761, -1.333, -14.439], [-5.304, 1.939, -14.101], [-2.148, 1.574, -14.019], [-9.972, -4.288, -14.046], [-5.851, -4.259, -13.872], [-4.031, -6.208, -13.956], [-0.039, -0.018, -13.848], [-7.975, -5.863, -13.867], [-4.088, -0.336, -13.891], [-2.076, -2.924, -12.148], [-10.023, -2.966, -11.952], [-8.036, -1.585, -11.999], [-5.909, 2.92, -11.933], [-6.003, -8.574, -11.892], [-7.919, 4.26, -11.898], [-6.076, -2.932, -11.834], [-3.979, -7.271, -11.85], [-7.917, -7.121, -11.83], [-4.182, -1.459, -11.839], [-1.996, -4.467, -10.125], [-6.033, 1.357, -10.142], [-2.001, 1.299, -10.078], [-10.012, -4.389, -10.062], [-7.997, -0.042, -10.137], [-5.988, -4.393, -10.004], [-4.008, -5.748, -10.014], [-8.008, 5.685, -9.993], [-4.039, 0.036, -10.008], [-7.997, -5.682, -9.961], [-2.007, -2.885, -8.082], [-6.035, 2.831, -8.049], [-10.008, -2.843, -8.038], [-6.018, -8.552, -8.035], [-6.006, -2.827, -8.008], [-8.007, -1.265, -8.062], [-3.995, -1.283, -8.023], [-8.037, 4.386, -8.006], [-4.007, -7.001, -8.0], [-8.03, -7.005, -7.993], [-8.024, -5.692, -6.018], [-6.018, 1.294, -6.018], [-8.024, 0.0, -6.018], [-10.03, -4.398, -6.018], [-4.012, -5.692, -6.018], [-2.006, 1.294, -6.018], [-4.012, 0.0, -6.018], [-6.018, -4.398, -6.018], [-12.035, -5.692, -6.018], [-2.006, -4.398, -6.018], [-6.018, 2.846, -4.012], [-10.03, -2.846, -4.012], [-6.018, -8.538, -4.012], [-6.018, -2.846, -4.012], [-2.006, -2.846, -4.012], [-8.024, -6.986, -4.012], [-8.024, -1.294, -4.012], [-4.012, -6.986, -4.012], [-4.012, -1.294, -4.012], [-8.024, 4.398, -4.012], [-8.024, -5.692, -2.006], [-6.018, 1.294, -2.006], [-8.024, 0.0, -2.006], [-10.03, -4.398, -2.006], [-4.012, -5.692, -2.006], [-2.006, 1.294, -2.006], [-4.012, 0.0, -2.006], [-6.018, -4.398, -2.006], [-12.035, -5.692, -2.006], [-2.006, -4.398, -2.006], [-6.018, 2.846, 0.0], [-10.03, -2.846, 0.0], [-6.018, -8.538, 0.0], [-6.018, -2.846, 0.0], [-2.006, -2.846, 0.0], [-8.024, -6.986, 0.0], [-8.024, -1.294, 0.0], [-4.012, -6.986, 0.0], [-4.012, -1.294, 0.0], [-8.024, 4.398, 0.0], [-8.024, -5.692, 2.006], [-6.018, 1.294, 2.006], [-8.024, 0.0, 2.006], [-10.03, -4.398, 2.006], [-4.012, -5.692, 2.006], [-2.006, 1.294, 2.006], [-4.012, 0.0, 2.006], [-6.018, -4.398, 2.006], [-12.035, -5.692, 2.006], [-2.006, -4.398, 2.006], [-6.018, 2.846, 4.012], [-10.03, -2.846, 4.012], [-6.018, -8.538, 4.012], [-6.018, -2.846, 4.012], [-2.006, -2.846, 4.012], [-8.024, -6.986, 4.012], [-8.024, -1.294, 4.012], [-4.012, -6.986, 4.012], [-4.012, -1.294, 4.012], [-8.024, 4.398, 4.012], [-8.024, -5.692, 6.018], [-6.018, 1.294, 6.018], [-8.024, 0.0, 6.018], [-10.03, -4.398, 6.018], [-4.012, -5.692, 6.018], [-2.006, 1.294, 6.018], [-4.012, 0.0, 6.018], [-6.018, -4.398, 6.018], [-12.035, -5.692, 6.018], [-2.006, -4.398, 6.018], [-4.02, -1.312, 7.997], [-8.014, -7.002, 8.011], [-4.018, -6.984, 8.009], [-8.02, 4.402, 8.049], [-8.049, -1.305, 8.01], [-6.038, -2.85, 8.028], [-2.002, -2.84, 8.024], [-6.021, 2.845, 8.04], [-10.051, -2.864, 8.052], [-6.007, -8.561, 8.056], [-4.013, 0.001, 9.972], [-8.039, -5.709, 10.004], [-4.031, -5.662, 9.981], [-8.057, 0.012, 9.986], [-8.007, 5.652, 10.098], [-6.046, -4.375, 10.062], [-1.988, 1.251, 10.071], [-6.031, 1.259, 10.028], [-10.037, -4.424, 10.069], [-2.023, -4.369, 10.055], [-3.997, -1.254, 11.981], [-8.084, -7.121, 11.909], [-4.027, -7.049, 11.886], [-8.107, -1.286, 11.975], [-6.046, -2.755, 12.05], [-7.95, 4.316, 12.122], [-2.003, -2.811, 12.08], [-10.063, -2.922, 12.13], [-6.029, -8.614, 12.117], [-6.017, 2.601, 12.2], [-3.969, 0.1, 13.923], [-4.036, -5.757, 13.828], [-7.865, -5.885, 13.87], [-6.013, -4.45, 13.94], [-8.435, -0.133, 14.006], [-2.2, -4.306, 14.138], [-7.805, 4.891, 14.445], [-10.051, -4.472, 14.319], [-2.245, 1.925, 14.579], [-6.244, 1.074, 14.45], [-9.911, -2.021, 15.334], [-4.612, -1.287, 15.992], [-6.9, 2.983, 15.922], [-4.316, -7.269, 15.888], [-9.313, -6.417, 16.022], [-6.835, -7.248, 15.887], [-6.103, -3.405, 16.014], [-1.992, -0.562, 15.706], [-4.13, -9.901, 15.928], [-7.418, -1.116, 16.092], [-2.97, -3.392, 16.222], [-4.416, 2.017, 16.102], [-8.56, -3.881, 16.43], [-5.143, -1.13, 18.424], [-7.178, -6.937, 18.409], [-3.154, -5.017, 18.188], [-7.263, 2.627, 18.338], [-5.102, -10.728, 18.161], [-9.31, -2.997, 18.589], [-5.609, -3.826, 18.423], [-3.594, 1.782, 18.437], [-3.68, -7.562, 18.32], [-7.659, 0.025, 18.311], [-1.664, -1.929, 18.074], [-9.598, -5.616, 18.462], [-3.546, -2.89, 19.802], [-5.635, -8.576, 19.896], [-9.647, -0.839, 19.913], [-5.668, 0.958, 19.881], [-7.699, 4.733, 19.848], [-7.608, -4.768, 19.996], [-3.072, -0.327, 19.887], [-5.152, -5.938, 19.908], [-9.176, 1.694, 19.905], [-9.205, -7.855, 19.928], [-11.276, -4.057, 19.974], [-7.162, -2.146, 19.861], [-4.109, -3.082, 22.203], [-6.197, -8.751, 22.35], [-10.129, -1.193, 22.327], [-6.175, 0.753, 22.3], [-8.16, 4.48, 22.307], [-8.233, -4.97, 22.424], [-4.558, -5.66, 22.326], [-2.548, -0.018, 22.274], [-10.606, -3.784, 22.396], [-6.647, -1.873, 22.247], [-8.525, 1.912, 22.344], [-8.701, -7.646, 22.406], [-2.501, -4.75, 23.822], [-4.608, -10.46, 23.853], [-8.539, -2.818, 23.905], [-4.629, -1.058, 23.798], [-6.682, 2.599, 24.508], [-6.589, -6.525, 23.774], [-2.129, -2.179, 23.813], [-4.168, -7.847, 23.826], [-8.05, -0.224, 23.952], [-4.185, 1.53, 23.778], [-10.253, -6.119, 23.888], [-6.046, -3.954, 23.902]]}, "structure_relaxed_in_r2scan": {"lattice_angstrom": [[-8.024, 5.692, 0.0], [-4.012, -11.384, 0.0], [3.662, 0.452, 41.824]], "species": ["Ga", "Ga", "Ga", "Ga", "Ga", "Ga", "Ga", "Ga", "Ga", "In", "Ga", "Ga", "Ga", "Ga", "Ga", "Ga", "Ga", "Ga", "Ga", "Ga", "Ga", "In", "Ga", "P", "Ga", "Ga", "P", "Ga", "P", "P", "P", "P", "P", "P", "P", "Al", "P", "Al", "Al", "Al", "Al", "In", "In", "In", "In", "In", "P", "P", "P", "P", "P", "Al", "P", "Al", "P", "Al", "P", "Al", "P", "Al", "P", "In", "In", "In", "In", "In", "P", "P", "P", "P", "P", "Al", "P", "Al", "P", "Al", "P", "Al", "P", "Al", "P", "In", "In", "In", "In", "In", "P", "P", "P", "P", "P", "Al", "P", "Al", "P", "Al", "P", "Al", "P", "Al", "P", "In", "In", "In", "In", "In", "P", "P", "P", "P", "P", "Al", "P", "Al", "P", "Al", "P", "Al", "P", "Al", "P", "P", "P", "P", "P", "P", "In", "In", "In", "In", "In", "Al", "Al", "Al", "Al", "Al", "P", "P", "P", "P", "P", "P", "P", "P", "P", "In", "P", "In", "In", "In", "In", "Ga", "Ga", "Ga", "P", "Ga", "P", "Ga", "Ga", "Ga", "Ga", "Ga", "Ga", "Ga", "Ga", "Ga", "Ga", "Ga", "Ga", "Ga", "Ga", "Ga", "Ga", "Ga", "Ga", "Ga", "Ga", "Ga", "Ga", "Ga", "Ga", "Ga", "Ga", "Ga", "Ga", "Ga", "Ga", "Ga", "Ga", "Ga", "Ga", "Ga", "Ga", "Ga", "Ga", "Ga", "Ga", "Ga", "Ga", "Ga", "Ga", "Ga", "Ga", "Ga", "Ga", "Ga", "Ga", "Ga", "Ga", "Ga", "Ga", "Ga", "Ga", "Ga", "Ga", "Ga", "Ga", "Ga", "Ga", "Ga", "Ga", "Ga"], "cartesian_positions_angstrom": [[-9.205, -2.837, -15.929], [-5.583, 0.152, -15.94], [-2.197, -6.068, -15.651], [-6.088, -6.106, -15.642], [-4.235, -8.397, -15.449], [-2.09, -0.535, -15.475], [-7.494, -8.229, -15.506], [-5.676, -2.38, -15.538], [-7.918, 1.039, -15.47], [-6.136, 4.403, -15.414], [-8.719, 3.205, -14.7], [-3.269, -3.565, -14.725], [-7.834, -1.293, -14.37], [-5.437, 1.934, -14.151], [-2.064, 1.613, -14.108], [-9.961, -4.289, -14.067], [-5.888, -4.24, -13.911], [-4.036, -6.156, -13.952], [-0.026, 0.026, -13.827], [-7.96, -5.897, -13.842], [-4.103, -0.405, -13.952], [-2.089, -2.919, -12.147], [-10.019, -2.974, -11.942], [-8.033, -1.59, -11.971], [-5.915, 2.879, -11.945], [-5.998, -8.618, -11.919], [-7.925, 4.245, -11.916], [-6.074, -2.959, -11.845], [-3.986, -7.277, -11.867], [-7.922, -7.165, -11.82], [-4.195, -1.449, -11.858], [-2.006, -4.463, -10.124], [-6.036, 1.35, -10.128], [-2.003, 1.295, -10.075], [-10.021, -4.404, -10.061], [-8.003, -0.037, -10.12], [-5.993, -4.403, -10.004], [-4.012, -5.758, -10.02], [-8.024, 5.676, -9.992], [-4.039, 0.033, -10.009], [-8.0, -5.698, -9.968], [-2.012, -2.885, -8.084], [-6.034, 2.826, -8.049], [-10.013, -2.851, -8.041], [-6.018, -8.555, -8.038], [-6.012, -2.833, -8.015], [-8.015, -1.274, -8.054], [-4.002, -1.29, -8.021], [-8.038, 4.379, -8.005], [-4.009, -7.006, -8.0], [-8.031, -7.01, -7.989], [-8.024, -5.692, -6.018], [-6.018, 1.294, -6.018], [-8.024, 0.0, -6.018], [-10.03, -4.398, -6.018], [-4.012, -5.692, -6.018], [-2.006, 1.294, -6.018], [-4.012, 0.0, -6.018], [-6.018, -4.398, -6.018], [-12.035, -5.692, -6.018], [-2.006, -4.398, -6.018], [-6.018, 2.846, -4.012], [-10.03, -2.846, -4.012], [-6.018, -8.538, -4.012], [-6.018, -2.846, -4.012], [-2.006, -2.846, -4.012], [-8.024, -6.986, -4.012], [-8.024, -1.294, -4.012], [-4.012, -6.986, -4.012], [-4.012, -1.294, -4.012], [-8.024, 4.398, -4.012], [-8.024, -5.692, -2.006], [-6.018, 1.294, -2.006], [-8.024, 0.0, -2.006], [-10.03, -4.398, -2.006], [-4.012, -5.692, -2.006], [-2.006, 1.294, -2.006], [-4.012, 0.0, -2.006], [-6.018, -4.398, -2.006], [-12.035, -5.692, -2.006], [-2.006, -4.398, -2.006], [-6.018, 2.846, 0.0], [-10.03, -2.846, 0.0], [-6.018, -8.538, 0.0], [-6.018, -2.846, 0.0], [-2.006, -2.846, 0.0], [-8.024, -6.986, 0.0], [-8.024, -1.294, 0.0], [-4.012, -6.986, 0.0], [-4.012, -1.294, 0.0], [-8.024, 4.398, 0.0], [-8.024, -5.692, 2.006], [-6.018, 1.294, 2.006], [-8.024, 0.0, 2.006], [-10.03, -4.398, 2.006], [-4.012, -5.692, 2.006], [-2.006, 1.294, 2.006], [-4.012, 0.0, 2.006], [-6.018, -4.398, 2.006], [-12.035, -5.692, 2.006], [-2.006, -4.398, 2.006], [-6.018, 2.846, 4.012], [-10.03, -2.846, 4.012], [-6.018, -8.538, 4.012], [-6.018, -2.846, 4.012], [-2.006, -2.846, 4.012], [-8.024, -6.986, 4.012], [-8.024, -1.294, 4.012], [-4.012, -6.986, 4.012], [-4.012, -1.294, 4.012], [-8.024, 4.398, 4.012], [-8.024, -5.692, 6.018], [-6.018, 1.294, 6.018], [-8.024, 0.0, 6.018], [-10.03, -4.398, 6.018], [-4.012, -5.692, 6.018], [-2.006, 1.294, 6.018], [-4.012, 0.0, 6.018], [-6.018, -4.398, 6.018], [-12.035, -5.692, 6.018], [-2.006, -4.398, 6.018], [-4.021, -1.308, 8.009], [-8.02, -7.005, 8.005], [-4.024, -6.99, 8.008], [-8.022, 4.398, 8.04], [-8.047, -1.314, 8.001], [-6.033, -2.854, 8.03], [-2.005, -2.84, 8.023], [-6.023, 2.841, 8.041], [-10.053, -2.862, 8.049], [-6.012, -8.562, 8.054], [-4.009, 0.004, 9.993], [-8.046, -5.71, 10.0], [-4.031, -5.672, 9.988], [-8.062, 0.006, 9.974], [-8.007, 5.66, 10.075], [-6.046, -4.381, 10.062], [-1.987, 1.264, 10.069], [-6.035, 1.255, 10.029], [-10.039, -4.412, 10.067], [-2.029, -4.374, 10.045], [-3.998, -1.265, 12.001], [-8.086, -7.131, 11.893], [-4.016, -7.047, 11.909], [-8.118, -1.306, 11.948], [-6.045, -2.752, 12.037], [-7.968, 4.33, 12.085], [-2.003, -2.819, 12.062], [-10.068, -2.947, 12.154], [-6.017, -8.6, 12.111], [-6.042, 2.63, 12.172], [-4.005, 0.022, 14.0], [-4.059, -5.725, 13.834], [-7.886, -5.872, 13.844], [-6.033, -4.431, 13.933], [-8.4, -0.132, 13.969], [-2.172, -4.317, 14.121], [-7.818, 4.91, 14.41], [-10.096, -4.483, 14.375], [-2.316, 1.897, 14.535], [-6.23, 1.145, 14.448], [-9.907, -2.045, 15.323], [-4.549, -1.439, 16.023], [-6.874, 3.071, 15.919], [-4.196, -7.01, 16.041], [-9.176, -6.438, 16.045], [-6.682, -7.244, 15.865], [-6.195, -3.452, 16.027], [-1.954, -0.53, 15.69], [-4.195, -9.727, 15.925], [-7.359, -1.09, 16.041], [-2.876, -3.433, 16.217], [-4.397, 2.059, 16.135], [-8.616, -3.879, 16.506], [-5.126, -1.163, 18.415], [-7.157, -6.943, 18.412], [-3.237, -5.081, 18.132], [-7.298, 2.61, 18.307], [-5.094, -10.719, 18.152], [-9.34, -3.102, 18.708], [-5.593, -3.834, 18.433], [-3.556, 1.846, 18.46], [-3.622, -7.628, 18.412], [-7.621, 0.036, 18.268], [-1.693, -1.872, 18.056], [-9.573, -5.664, 18.496], [-3.526, -2.873, 19.796], [-5.633, -8.57, 19.973], [-9.595, -0.821, 19.883], [-5.616, 0.956, 19.827], [-7.684, 4.698, 19.842], [-7.567, -4.78, 20.074], [-3.125, -0.28, 19.912], [-5.152, -5.957, 19.947], [-9.217, 1.714, 19.837], [-9.208, -7.864, 19.993], [-11.292, -4.114, 20.07], [-7.189, -2.136, 19.828], [-4.141, -3.102, 22.173], [-6.274, -8.765, 22.386], [-10.072, -1.204, 22.288], [-6.195, 0.726, 22.234], [-8.184, 4.452, 22.314], [-8.248, -4.978, 22.495], [-4.465, -5.675, 22.338], [-2.55, -0.044, 22.288], [-10.568, -3.743, 22.447], [-6.632, -1.882, 22.201], [-8.542, 1.886, 22.284], [-8.718, -7.613, 22.48], [-2.432, -4.78, 23.847], [-4.613, -10.411, 23.81], [-8.492, -2.786, 23.901], [-4.649, -1.094, 23.796], [-6.672, 2.577, 24.502], [-6.525, -6.521, 23.772], [-2.161, -2.221, 23.814], [-4.178, -7.844, 23.864], [-7.982, -0.22, 23.975], [-4.245, 1.502, 23.8], [-10.341, -6.098, 23.899], [-6.037, -3.966, 23.907]]}}, {"contact_face": "(110)", "contact_strains_percent": [-0.1, -4.5], "area_angstrom2": 114.2, "formula": "Al30Ga83In31P65", "electron_barrier_eV": 1.23, "hole_barrier_eV": 1.0, "interface_energy_J_per_m2": 0.53, "k_mesh": [4, 2, 1], "largest_force_eV_per_angstrom": 0.083, "relaxation_settled": true, "thickest_mixed_layer_angstrom": 2.5, "contact_atoms": 83, "contact_atoms_over_3.6_angstrom_from_the_semiconductors": 57, "structure_from_the_learned_potential": {"lattice_angstrom": [[-8.024, 5.692, 0.0], [-4.012, -11.384, 0.0], [0.626, 3.19, 39.743]], "species": ["Ga", "Ga", "Ga", "Ga", "Ga", "Ga", "Ga", "Ga", "Ga", "Ga", "Ga", "Ga", "Ga", "Ga", "Ga", "Ga", "Ga", "Ga", "Ga", "Ga", "Ga", "Ga", "P", "In", "In", "Ga", "P", "Ga", "P", "P", "P", "P", "P", "P", "P", "Al", "Al", "Al", "Al", "P", "Al", "In", "In", "In", "In", "In", "P", "P", "P", "P", "P", "Al", "P", "Al", "P", "Al", "P", "Al", "P", "Al", "P", "In", "In", "In", "In", "In", "P", "P", "P", "P", "P", "Al", "P", "Al", "P", "Al", "P", "Al", "P", "Al", "P", "In", "In", "In", "In", "In", "P", "P", "P", "P", "P", "Al", "P", "Al", "P", "Al", "P", "Al", "P", "Al", "P", "In", "In", "In", "In", "In", "P", "P", "P", "P", "P", "Al", "P", "Al", "P", "Al", "P", "Al", "P", "Al", "P", "P", "P", "P", "P", "P", "In", "In", "In", "In", "In", "Al", "Al", "Al", "Al", "Al", "P", "P", "P", "P", "P", "Ga", "P", "P", "P", "P", "P", "Ga", "In", "In", "In", "In", "Ga", "Ga", "Ga", "Ga", "Ga", "Ga", "Ga", "Ga", "Ga", "Ga", "Ga", "Ga", "Ga", "Ga", "Ga", "Ga", "Ga", "Ga", "Ga", "Ga", "Ga", "Ga", "Ga", "Ga", "Ga", "Ga", "Ga", "Ga", "Ga", "Ga", "Ga", "Ga", "Ga", "Ga", "Ga", "Ga", "Ga", "Ga", "Ga", "Ga", "Ga", "Ga", "Ga", "Ga", "Ga", "Ga", "Ga", "Ga", "Ga", "Ga", "Ga", "Ga", "Ga", "Ga", "Ga", "Ga", "Ga"], "cartesian_positions_angstrom": [[-1.266, -4.009, -16.181], [-2.714, -9.712, -16.527], [-5.192, -5.971, -16.003], [-3.117, -0.265, -16.205], [-7.164, -2.314, -15.958], [-5.316, 3.697, -16.095], [-6.803, -7.785, -15.413], [-0.46, -0.115, -15.739], [-6.916, 1.894, -15.512], [-2.598, -6.067, -15.465], [-4.599, -2.307, -15.413], [-9.104, -3.702, -14.692], [-6.094, -10.026, -14.424], [-6.685, -4.441, -14.268], [-2.753, -3.58, -14.19], [-8.77, -6.23, -14.024], [-7.412, 5.606, -13.538], [-6.392, 0.867, -13.367], [-4.15, -0.086, -13.766], [-4.361, -5.394, -13.555], [-9.588, -1.479, -13.492], [-10.633, -3.669, -12.404], [-7.703, -0.837, -12.248], [-5.989, -2.851, -12.146], [-6.067, -8.668, -12.132], [-1.954, -2.823, -11.997], [-3.9, -7.16, -12.009], [-6.07, 2.742, -11.809], [-8.186, -7.203, -11.924], [-3.863, -1.416, -11.823], [-7.992, 4.135, -11.772], [-10.05, -4.37, -10.174], [-2.002, -4.357, -10.161], [-6.032, -4.452, -10.112], [-1.97, 1.267, -10.022], [-7.997, 0.068, -10.052], [-3.976, -5.732, -10.055], [-8.067, -5.717, -10.069], [-7.998, 5.64, -9.952], [-5.968, 1.317, -9.932], [-3.979, -0.007, -9.928], [-10.024, -2.862, -8.089], [-2.009, -2.885, -8.066], [-6.032, -2.887, -8.072], [-6.007, -8.527, -8.036], [-5.994, 2.885, -7.972], [-8.025, -1.293, -8.073], [-3.993, -6.978, -8.026], [-8.01, -6.954, -8.026], [-8.031, 4.372, -7.962], [-4.016, -1.338, -7.977], [-8.024, -5.692, -6.018], [-6.018, 1.294, -6.018], [-8.024, 0.0, -6.018], [-10.03, -4.398, -6.018], [-4.012, -5.692, -6.018], [-2.006, 1.294, -6.018], [-4.012, 0.0, -6.018], [-6.018, -4.398, -6.018], [-12.035, -5.692, -6.018], [-2.006, -4.398, -6.018], [-6.018, 2.846, -4.012], [-10.03, -2.846, -4.012], [-6.018, -8.538, -4.012], [-6.018, -2.846, -4.012], [-2.006, -2.846, -4.012], [-8.024, -6.986, -4.012], [-8.024, -1.294, -4.012], [-4.012, -6.986, -4.012], [-4.012, -1.294, -4.012], [-8.024, 4.398, -4.012], [-8.024, -5.692, -2.006], [-6.018, 1.294, -2.006], [-8.024, 0.0, -2.006], [-10.03, -4.398, -2.006], [-4.012, -5.692, -2.006], [-2.006, 1.294, -2.006], [-4.012, 0.0, -2.006], [-6.018, -4.398, -2.006], [-12.035, -5.692, -2.006], [-2.006, -4.398, -2.006], [-6.018, 2.846, 0.0], [-10.03, -2.846, 0.0], [-6.018, -8.538, 0.0], [-6.018, -2.846, 0.0], [-2.006, -2.846, 0.0], [-8.024, -6.986, 0.0], [-8.024, -1.294, 0.0], [-4.012, -6.986, 0.0], [-4.012, -1.294, 0.0], [-8.024, 4.398, 0.0], [-8.024, -5.692, 2.006], [-6.018, 1.294, 2.006], [-8.024, 0.0, 2.006], [-10.03, -4.398, 2.006], [-4.012, -5.692, 2.006], [-2.006, 1.294, 2.006], [-4.012, 0.0, 2.006], [-6.018, -4.398, 2.006], [-12.035, -5.692, 2.006], [-2.006, -4.398, 2.006], [-6.018, 2.846, 4.012], [-10.03, -2.846, 4.012], [-6.018, -8.538, 4.012], [-6.018, -2.846, 4.012], [-2.006, -2.846, 4.012], [-8.024, -6.986, 4.012], [-8.024, -1.294, 4.012], [-4.012, -6.986, 4.012], [-4.012, -1.294, 4.012], [-8.024, 4.398, 4.012], [-8.024, -5.692, 6.018], [-6.018, 1.294, 6.018], [-8.024, 0.0, 6.018], [-10.03, -4.398, 6.018], [-4.012, -5.692, 6.018], [-2.006, 1.294, 6.018], [-4.012, 0.0, 6.018], [-6.018, -4.398, 6.018], [-12.035, -5.692, 6.018], [-2.006, -4.398, 6.018], [-8.017, -6.979, 8.012], [-4.003, -1.32, 7.988], [-8.037, 4.4, 8.017], [-4.026, -6.986, 8.014], [-8.026, -1.314, 8.015], [-6.024, -8.543, 8.024], [-6.017, -2.863, 8.06], [-6.027, 2.856, 8.035], [-1.999, -2.878, 8.049], [-10.041, -2.864, 8.07], [-7.972, -5.667, 10.001], [-4.056, 0.006, 9.948], [-4.051, -5.706, 10.025], [-8.028, 5.7, 10.011], [-8.027, -0.079, 10.051], [-2.033, 1.28, 10.041], [-6.049, 1.273, 10.029], [-2.013, -4.478, 10.041], [-10.008, -4.436, 10.091], [-6.009, -4.311, 10.166], [-6.021, -8.566, 11.8], [-4.068, -7.245, 11.835], [-7.859, -7.084, 11.877], [-8.024, 4.286, 11.905], [-4.172, -1.373, 11.85], [-7.975, -1.431, 12.038], [-6.033, -2.826, 12.061], [-2.089, -2.878, 12.012], [-5.926, 2.8, 12.066], [-10.016, -3.018, 12.239], [-1.933, 1.604, 14.192], [-4.451, -6.308, 13.959], [-7.146, -6.356, 14.07], [-8.209, -0.007, 13.983], [-5.681, -4.051, 14.199], [-8.109, 5.15, 14.103], [-4.238, -0.472, 14.046], [-2.521, -4.34, 14.191], [-10.528, -4.32, 14.576], [-6.525, 1.916, 14.472], [-4.314, 3.061, 15.143], [-2.312, -1.625, 15.095], [-10.431, -0.786, 15.633], [-8.067, -4.351, 15.526], [-4.216, -8.449, 16.03], [-6.053, -0.245, 15.759], [-9.904, -6.468, 16.218], [-8.035, 3.359, 16.113], [-8.114, -1.846, 15.941], [-5.424, -4.286, 16.669], [-7.1, -10.028, 16.757], [-2.217, -3.838, 16.667], [-8.004, 1.35, 17.863], [-10.464, -4.179, 17.449], [-6.245, -2.076, 17.728], [-2.153, -0.818, 17.611], [-8.381, -7.974, 17.828], [-4.271, -6.226, 17.702], [-5.505, 1.034, 18.003], [-7.729, -4.556, 18.122], [-3.792, -2.712, 18.297], [-7.699, 4.995, 18.296], [-5.764, -8.26, 18.268], [-9.662, -0.657, 18.197], [-5.436, -0.689, 19.814], [-7.549, -6.472, 19.735], [-3.464, -4.694, 19.754], [-7.411, 3.024, 19.837], [-5.437, -10.343, 19.62], [-9.472, -2.842, 19.396], [-2.875, -1.097, 20.217], [-5.034, -6.726, 20.335], [-8.934, 0.898, 20.375], [-4.952, 2.596, 20.316], [-10.934, -4.869, 20.369], [-6.911, -2.871, 20.16], [-7.38, -0.506, 21.714], [-9.366, -6.306, 21.684], [-5.412, -4.261, 21.632], [-1.312, -2.408, 21.64], [-3.274, 1.278, 21.606], [-3.252, -8.048, 21.412], [-4.796, -0.742, 22.375], [-6.841, -6.293, 22.394], [-2.845, -4.404, 22.291], [-6.79, 3.047, 22.522], [-4.706, -10.098, 22.34], [-8.696, -2.681, 21.996]]}, "structure_relaxed_in_r2scan": {"lattice_angstrom": [[-8.024, 5.692, 0.0], [-4.012, -11.384, 0.0], [0.576, 3.237, 39.847]], "species": ["Ga", "Ga", "Ga", "Ga", "Ga", "Ga", "Ga", "Ga", "Ga", "Ga", "Ga", "Ga", "Ga", "Ga", "Ga", "Ga", "Ga", "Ga", "Ga", "Ga", "Ga", "Ga", "P", "In", "In", "Ga", "P", "Ga", "P", "P", "P", "P", "P", "P", "P", "Al", "Al", "Al", "Al", "P", "Al", "In", "In", "In", "In", "In", "P", "P", "P", "P", "P", "Al", "P", "Al", "P", "Al", "P", "Al", "P", "Al", "P", "In", "In", "In", "In", "In", "P", "P", "P", "P", "P", "Al", "P", "Al", "P", "Al", "P", "Al", "P", "Al", "P", "In", "In", "In", "In", "In", "P", "P", "P", "P", "P", "Al", "P", "Al", "P", "Al", "P", "Al", "P", "Al", "P", "In", "In", "In", "In", "In", "P", "P", "P", "P", "P", "Al", "P", "Al", "P", "Al", "P", "Al", "P", "Al", "P", "P", "P", "P", "P", "P", "In", "In", "In", "In", "In", "Al", "Al", "Al", "Al", "Al", "P", "P", "P", "P", "P", "Ga", "P", "P", "P", "P", "P", "Ga", "In", "In", "In", "In", "Ga", "Ga", "Ga", "Ga", "Ga", "Ga", "Ga", "Ga", "Ga", "Ga", "Ga", "Ga", "Ga", "Ga", "Ga", "Ga", "Ga", "Ga", "Ga", "Ga", "Ga", "Ga", "Ga", "Ga", "Ga", "Ga", "Ga", "Ga", "Ga", "Ga", "Ga", "Ga", "Ga", "Ga", "Ga", "Ga", "Ga", "Ga", "Ga", "Ga", "Ga", "Ga", "Ga", "Ga", "Ga", "Ga", "Ga", "Ga", "Ga", "Ga", "Ga", "Ga", "Ga", "Ga", "Ga", "Ga", "Ga"], "cartesian_positions_angstrom": [[-1.293, -3.99, -16.148], [-2.618, -9.731, -16.629], [-5.208, -6.017, -16.023], [-3.084, -0.234, -16.209], [-7.083, -2.379, -16.01], [-5.2, 3.658, -16.152], [-6.67, -7.981, -15.583], [-0.436, -0.069, -15.797], [-6.875, 1.907, -15.588], [-2.593, -6.106, -15.497], [-4.527, -2.31, -15.484], [-9.092, -3.752, -14.74], [-6.048, -10.102, -14.323], [-6.636, -4.355, -14.227], [-2.768, -3.612, -14.186], [-8.712, -6.25, -14.077], [-7.529, 5.695, -13.512], [-6.426, 0.853, -13.405], [-4.164, -0.098, -13.779], [-4.364, -5.455, -13.601], [-9.549, -1.518, -13.515], [-10.61, -3.642, -12.386], [-7.722, -0.808, -12.235], [-6.044, -2.82, -12.085], [-6.1, -8.694, -12.074], [-1.972, -2.841, -11.992], [-3.963, -7.162, -12.009], [-6.101, 2.727, -11.836], [-8.214, -7.215, -11.963], [-3.889, -1.426, -11.832], [-8.013, 4.144, -11.791], [-10.059, -4.372, -10.167], [-2.022, -4.349, -10.141], [-6.045, -4.454, -10.099], [-1.984, 1.25, -9.989], [-8.011, 0.088, -10.032], [-3.989, -5.728, -10.046], [-8.08, -5.724, -10.086], [-8.007, 5.626, -9.947], [-5.98, 1.332, -9.937], [-4.004, -0.009, -9.934], [-10.028, -2.858, -8.083], [-2.021, -2.878, -8.057], [-6.043, -2.89, -8.068], [-6.018, -8.525, -8.029], [-5.998, 2.883, -7.97], [-8.03, -1.291, -8.066], [-4.002, -6.983, -8.023], [-8.02, -6.956, -8.033], [-8.036, 4.365, -7.956], [-4.031, -1.34, -7.978], [-8.024, -5.692, -6.018], [-6.018, 1.294, -6.018], [-8.024, 0.0, -6.018], [-10.03, -4.398, -6.018], [-4.012, -5.692, -6.018], [-2.006, 1.294, -6.018], [-4.012, 0.0, -6.018], [-6.018, -4.398, -6.018], [-12.035, -5.692, -6.018], [-2.006, -4.398, -6.018], [-6.018, 2.846, -4.012], [-10.03, -2.846, -4.012], [-6.018, -8.538, -4.012], [-6.018, -2.846, -4.012], [-2.006, -2.846, -4.012], [-8.024, -6.986, -4.012], [-8.024, -1.294, -4.012], [-4.012, -6.986, -4.012], [-4.012, -1.294, -4.012], [-8.024, 4.398, -4.012], [-8.024, -5.692, -2.006], [-6.018, 1.294, -2.006], [-8.024, 0.0, -2.006], [-10.03, -4.398, -2.006], [-4.012, -5.692, -2.006], [-2.006, 1.294, -2.006], [-4.012, 0.0, -2.006], [-6.018, -4.398, -2.006], [-12.035, -5.692, -2.006], [-2.006, -4.398, -2.006], [-6.018, 2.846, 0.0], [-10.03, -2.846, 0.0], [-6.018, -8.538, 0.0], [-6.018, -2.846, 0.0], [-2.006, -2.846, 0.0], [-8.024, -6.986, 0.0], [-8.024, -1.294, 0.0], [-4.012, -6.986, 0.0], [-4.012, -1.294, 0.0], [-8.024, 4.398, 0.0], [-8.024, -5.692, 2.006], [-6.018, 1.294, 2.006], [-8.024, 0.0, 2.006], [-10.03, -4.398, 2.006], [-4.012, -5.692, 2.006], [-2.006, 1.294, 2.006], [-4.012, 0.0, 2.006], [-6.018, -4.398, 2.006], [-12.035, -5.692, 2.006], [-2.006, -4.398, 2.006], [-6.018, 2.846, 4.012], [-10.03, -2.846, 4.012], [-6.018, -8.538, 4.012], [-6.018, -2.846, 4.012], [-2.006, -2.846, 4.012], [-8.024, -6.986, 4.012], [-8.024, -1.294, 4.012], [-4.012, -6.986, 4.012], [-4.012, -1.294, 4.012], [-8.024, 4.398, 4.012], [-8.024, -5.692, 6.018], [-6.018, 1.294, 6.018], [-8.024, 0.0, 6.018], [-10.03, -4.398, 6.018], [-4.012, -5.692, 6.018], [-2.006, 1.294, 6.018], [-4.012, 0.0, 6.018], [-6.018, -4.398, 6.018], [-12.035, -5.692, 6.018], [-2.006, -4.398, 6.018], [-8.019, -6.985, 8.007], [-4.004, -1.323, 7.988], [-8.034, 4.392, 8.018], [-4.021, -6.995, 8.01], [-8.028, -1.324, 8.004], [-6.023, -8.542, 8.019], [-6.016, -2.862, 8.047], [-6.023, 2.853, 8.029], [-1.998, -2.876, 8.047], [-10.038, -2.873, 8.071], [-7.972, -5.683, 9.999], [-4.048, 0.008, 9.945], [-4.046, -5.705, 10.012], [-8.021, 5.682, 10.02], [-8.02, -0.071, 10.022], [-2.022, 1.274, 10.029], [-6.04, 1.278, 10.02], [-2.005, -4.475, 10.034], [-10.008, -4.441, 10.096], [-6.012, -4.324, 10.131], [-6.028, -8.59, 11.797], [-4.085, -7.235, 11.833], [-7.854, -7.082, 11.889], [-8.033, 4.282, 11.944], [-4.151, -1.426, 11.826], [-7.967, -1.413, 12.002], [-6.052, -2.85, 12.019], [-2.076, -2.933, 12.044], [-5.925, 2.792, 12.056], [-10.007, -2.973, 12.197], [-1.9, 1.711, 14.254], [-4.482, -6.233, 13.917], [-7.144, -6.358, 14.088], [-8.21, 0.006, 13.937], [-5.693, -3.96, 14.224], [-8.015, 5.234, 14.099], [-4.316, -0.76, 14.053], [-2.556, -4.392, 14.211], [-10.5, -4.171, 14.575], [-6.464, 1.868, 14.463], [-4.316, 3.054, 15.174], [-2.195, -1.179, 15.203], [-10.472, -0.842, 15.644], [-8.057, -4.407, 15.6], [-4.226, -8.453, 16.101], [-6.105, -0.301, 15.712], [-9.884, -6.443, 16.227], [-7.972, 3.314, 16.015], [-8.157, -1.877, 15.875], [-5.411, -4.265, 16.689], [-7.156, -10.15, 16.77], [-2.284, -3.586, 16.593], [-8.053, 1.46, 17.903], [-10.473, -4.187, 17.513], [-6.285, -2.049, 17.758], [-2.062, -0.874, 17.741], [-8.385, -8.048, 17.84], [-4.294, -6.235, 17.68], [-5.542, 0.959, 17.943], [-7.695, -4.536, 18.174], [-3.828, -2.692, 18.417], [-7.609, 4.944, 18.304], [-5.768, -8.325, 18.24], [-9.657, -0.614, 18.184], [-5.45, -0.682, 19.838], [-7.625, -6.494, 19.728], [-3.473, -4.764, 19.752], [-7.445, 3.039, 19.95], [-5.462, -10.313, 19.712], [-9.46, -2.782, 19.429], [-2.882, -1.086, 20.316], [-5.075, -6.808, 20.287], [-8.954, 0.907, 20.413], [-4.998, 2.492, 20.317], [-10.949, -4.882, 20.39], [-6.933, -2.859, 20.214], [-7.352, -0.474, 21.741], [-9.397, -6.305, 21.731], [-5.374, -4.262, 21.597], [-1.277, -2.368, 21.73], [-3.241, 1.339, 21.692], [-3.233, -7.993, 21.447], [-4.764, -0.742, 22.423], [-6.843, -6.338, 22.297], [-2.853, -4.362, 22.322], [-6.79, 3.053, 22.633], [-4.638, -10.045, 22.41], [-8.682, -2.669, 22.035]]}}, {"contact_face": "(001)", "contact_strains_percent": [4.7, 2.8], "area_angstrom2": 91.3, "formula": "Al24Ga55In26P53", "electron_barrier_eV": 1.22, "hole_barrier_eV": 1.01, "interface_energy_J_per_m2": 0.47, "k_mesh": [4, 2, 1], "largest_force_eV_per_angstrom": 0.061, "relaxation_settled": true, "thickest_mixed_layer_angstrom": 2.4, "contact_atoms": 55, "contact_atoms_over_3.6_angstrom_from_the_semiconductors": 32, "structure_from_the_learned_potential": {"lattice_angstrom": [[-8.024, 0.0, 0.0], [-4.012, -11.384, 0.0], [-2.257, -4.071, 38.182]], "species": ["Ga", "Ga", "Ga", "Ga", "Ga", "Ga", "Ga", "In", "Ga", "Ga", "Ga", "P", "Ga", "In", "In", "P", "Ga", "In", "P", "P", "P", "P", "P", "P", "Al", "P", "Al", "Al", "Al", "In", "In", "In", "In", "P", "P", "P", "P", "Al", "P", "Al", "P", "Al", "P", "Al", "P", "In", "In", "In", "In", "P", "P", "P", "P", "Al", "P", "Al", "P", "Al", "P", "Al", "P", "In", "In", "In", "In", "P", "P", "P", "P", "Al", "P", "Al", "P", "Al", "P", "Al", "P", "In", "In", "In", "In", "P", "P", "P", "P", "Al", "P", "Al", "P", "Al", "P", "Al", "P", "P", "P", "P", "P", "In", "In", "In", "In", "Al", "Al", "Al", "Al", "P", "P", "P", "P", "P", "P", "P", "Ga", "P", "Ga", "Ga", "In", "In", "Ga", "Ga", "Ga", "Ga", "Ga", "Ga", "Ga", "Ga", "Ga", "Ga", "Ga", "Ga", "Ga", "Ga", "Ga", "Ga", "Ga", "Ga", "Ga", "Ga", "Ga", "Ga", "Ga", "Ga", "Ga", "Ga", "Ga", "Ga", "Ga", "Ga", "Ga", "Ga", "Ga", "Ga", "Ga", "Ga", "Ga", "Ga", "Ga", "Ga"], "cartesian_positions_angstrom": [[-5.712, -1.766, -15.418], [-9.34, -8.833, -15.714], [-6.193, -6.587, -15.513], [-9.4, -6.359, -15.485], [-1.87, 0.085, -15.176], [-6.667, -8.93, -14.792], [-2.612, -4.076, -14.661], [-5.774, -4.161, -14.224], [-7.578, -0.25, -14.089], [-3.882, -6.24, -14.253], [-4.09, -0.388, -13.984], [-9.818, -10.086, -13.836], [-8.171, -5.283, -13.582], [-1.873, -2.993, -12.266], [-6.141, -8.58, -12.191], [-7.866, -1.417, -12.009], [-5.954, -2.797, -11.855], [-10.04, -8.51, -11.887], [-4.075, -7.072, -12.038], [-8.078, -6.919, -11.862], [-3.982, -1.499, -11.888], [-6.01, -10.12, -10.135], [-6.013, -4.342, -10.074], [-2.002, -4.384, -10.089], [-8.007, -0.033, -10.053], [-10.009, -10.141, -9.965], [-3.986, -0.046, -10.005], [-4.016, -5.667, -10.082], [-8.027, -5.646, -9.919], [-5.996, -8.575, -8.074], [-2.017, -2.86, -8.048], [-6.015, -2.831, -8.017], [-10.032, -8.526, -8.006], [-8.039, -1.299, -8.028], [-4.017, -6.969, -8.062], [-7.998, -7.005, -7.985], [-4.002, -1.299, -7.993], [-8.024, -5.692, -6.018], [-10.03, -10.09, -6.018], [-4.012, -5.692, -6.018], [-6.018, -10.09, -6.018], [-4.012, 0.0, -6.018], [-6.018, -4.398, -6.018], [-8.024, 0.0, -6.018], [-2.006, -4.398, -6.018], [-10.03, -8.538, -4.012], [-6.018, -8.538, -4.012], [-6.018, -2.846, -4.012], [-2.006, -2.846, -4.012], [-8.024, -6.986, -4.012], [-4.012, -6.986, -4.012], [-4.012, -1.294, -4.012], [-8.024, -1.294, -4.012], [-8.024, -5.692, -2.006], [-10.03, -10.09, -2.006], [-4.012, -5.692, -2.006], [-6.018, -10.09, -2.006], [-4.012, 0.0, -2.006], [-6.018, -4.398, -2.006], [-8.024, 0.0, -2.006], [-2.006, -4.398, -2.006], [-10.03, -8.538, 0.0], [-6.018, -8.538, 0.0], [-6.018, -2.846, 0.0], [-2.006, -2.846, 0.0], [-8.024, -6.986, 0.0], [-4.012, -6.986, 0.0], [-4.012, -1.294, 0.0], [-8.024, -1.294, 0.0], [-8.024, -5.692, 2.006], [-10.03, -10.09, 2.006], [-4.012, -5.692, 2.006], [-6.018, -10.09, 2.006], [-4.012, 0.0, 2.006], [-6.018, -4.398, 2.006], [-8.024, 0.0, 2.006], [-2.006, -4.398, 2.006], [-10.03, -8.538, 4.012], [-6.018, -8.538, 4.012], [-6.018, -2.846, 4.012], [-2.006, -2.846, 4.012], [-8.024, -6.986, 4.012], [-4.012, -6.986, 4.012], [-4.012, -1.294, 4.012], [-8.024, -1.294, 4.012], [-8.024, -5.692, 6.018], [-10.03, -10.09, 6.018], [-4.012, -5.692, 6.018], [-6.018, -10.09, 6.018], [-4.012, 0.0, 6.018], [-6.018, -4.398, 6.018], [-8.024, 0.0, 6.018], [-2.006, -4.398, 6.018], [-3.993, -7.023, 7.957], [-8.038, -7.007, 8.008], [-4.027, -1.301, 8.01], [-8.026, -1.277, 8.032], [-6.04, -2.866, 8.065], [-2.003, -2.85, 8.052], [-6.022, -8.548, 8.04], [-10.024, -8.59, 8.076], [-8.048, -5.759, 10.03], [-4.005, -5.696, 9.905], [-4.014, -0.017, 10.013], [-8.033, -0.012, 10.058], [-6.031, -4.467, 10.06], [-1.999, -4.394, 10.102], [-6.031, -10.076, 10.087], [-10.037, -10.088, 10.172], [-4.031, -7.202, 11.699], [-3.889, -1.459, 11.876], [-8.079, -7.248, 11.921], [-6.022, -8.527, 11.888], [-8.052, -1.534, 11.888], [-1.98, -2.863, 11.913], [-10.101, -8.594, 12.041], [-5.916, -3.003, 12.164], [-3.674, 0.02, 14.018], [-8.117, -5.93, 13.932], [-4.218, -5.88, 13.63], [-8.062, -0.647, 14.082], [-2.227, -3.962, 14.148], [-5.471, -9.818, 13.944], [-10.725, -9.75, 14.232], [-6.015, -7.41, 14.966], [-10.342, -6.492, 15.121], [-6.192, -4.36, 14.449], [-3.35, -2.21, 15.884], [-8.414, -2.449, 15.881], [-9.832, -11.852, 15.72], [-4.693, -9.355, 16.392], [-8.242, -7.334, 16.352], [-4.425, -5.398, 16.366], [-9.838, -9.266, 16.6], [-5.72, -7.139, 17.622], [-9.788, -4.572, 16.832], [-5.816, -2.957, 16.615], [-5.868, -11.615, 16.764], [-7.958, -1.462, 18.274], [-7.706, -10.368, 18.11], [-3.532, -8.447, 18.602], [-8.005, -5.871, 18.5], [-3.727, -3.457, 18.385], [-10.378, -10.916, 18.526], [-6.884, -8.403, 19.478], [-2.707, -6.042, 19.0], [-6.588, -3.805, 18.951], [-2.494, -1.338, 19.186], [-8.626, -2.728, 20.515], [-8.615, -11.682, 20.301], [-4.796, -9.259, 20.74], [-8.79, -7.178, 20.757], [-4.531, -4.918, 20.559], [-10.026, -9.393, 20.834], [-5.887, -6.818, 21.506], [-9.931, -4.756, 21.348], [-5.583, -2.493, 21.041], [-5.889, -11.578, 21.558]]}, "structure_relaxed_in_r2scan": {"lattice_angstrom": [[-8.024, 0.0, 0.0], [-4.012, -11.384, 0.0], [-2.33, -4.11, 38.216]], "species": ["Ga", "Ga", "Ga", "Ga", "Ga", "Ga", "Ga", "In", "Ga", "Ga", "Ga", "P", "Ga", "In", "In", "P", "Ga", "In", "P", "P", "P", "P", "P", "P", "Al", "P", "Al", "Al", "Al", "In", "In", "In", "In", "P", "P", "P", "P", "Al", "P", "Al", "P", "Al", "P", "Al", "P", "In", "In", "In", "In", "P", "P", "P", "P", "Al", "P", "Al", "P", "Al", "P", "Al", "P", "In", "In", "In", "In", "P", "P", "P", "P", "Al", "P", "Al", "P", "Al", "P", "Al", "P", "In", "In", "In", "In", "P", "P", "P", "P", "Al", "P", "Al", "P", "Al", "P", "Al", "P", "P", "P", "P", "P", "In", "In", "In", "In", "Al", "Al", "Al", "Al", "P", "P", "P", "P", "P", "P", "P", "Ga", "P", "Ga", "Ga", "In", "In", "Ga", "Ga", "Ga", "Ga", "Ga", "Ga", "Ga", "Ga", "Ga", "Ga", "Ga", "Ga", "Ga", "Ga", "Ga", "Ga", "Ga", "Ga", "Ga", "Ga", "Ga", "Ga", "Ga", "Ga", "Ga", "Ga", "Ga", "Ga", "Ga", "Ga", "Ga", "Ga", "Ga", "Ga", "Ga", "Ga", "Ga", "Ga", "Ga", "Ga"], "cartesian_positions_angstrom": [[-5.692, -1.752, -15.444], [-9.274, -8.824, -15.714], [-6.325, -6.524, -15.496], [-9.371, -6.339, -15.509], [-1.831, 0.094, -15.23], [-6.591, -8.931, -14.737], [-2.62, -4.119, -14.655], [-5.774, -4.144, -14.26], [-7.576, -0.234, -14.098], [-3.924, -6.275, -14.28], [-4.064, -0.383, -14.004], [-9.8, -10.083, -13.85], [-8.124, -5.372, -13.568], [-1.907, -2.991, -12.262], [-6.125, -8.588, -12.146], [-7.89, -1.417, -12.022], [-5.983, -2.805, -11.867], [-10.038, -8.53, -11.895], [-4.068, -7.081, -12.045], [-8.075, -6.951, -11.836], [-4.005, -1.501, -11.906], [-6.011, -10.134, -10.117], [-6.02, -4.35, -10.083], [-2.014, -4.38, -10.088], [-8.007, -0.05, -10.046], [-10.016, -10.148, -9.968], [-3.995, -0.057, -10.009], [-4.017, -5.678, -10.083], [-8.037, -5.645, -9.912], [-5.998, -8.577, -8.074], [-2.023, -2.864, -8.05], [-6.017, -2.842, -8.026], [-10.037, -8.533, -8.014], [-8.041, -1.314, -8.021], [-4.02, -6.976, -8.059], [-8.003, -7.013, -7.982], [-4.009, -1.308, -7.993], [-8.024, -5.692, -6.018], [-10.03, -10.09, -6.018], [-4.012, -5.692, -6.018], [-6.018, -10.09, -6.018], [-4.012, 0.0, -6.018], [-6.018, -4.398, -6.018], [-8.024, 0.0, -6.018], [-2.006, -4.398, -6.018], [-10.03, -8.538, -4.012], [-6.018, -8.538, -4.012], [-6.018, -2.846, -4.012], [-2.006, -2.846, -4.012], [-8.024, -6.986, -4.012], [-4.012, -6.986, -4.012], [-4.012, -1.294, -4.012], [-8.024, -1.294, -4.012], [-8.024, -5.692, -2.006], [-10.03, -10.09, -2.006], [-4.012, -5.692, -2.006], [-6.018, -10.09, -2.006], [-4.012, 0.0, -2.006], [-6.018, -4.398, -2.006], [-8.024, 0.0, -2.006], [-2.006, -4.398, -2.006], [-10.03, -8.538, 0.0], [-6.018, -8.538, 0.0], [-6.018, -2.846, 0.0], [-2.006, -2.846, 0.0], [-8.024, -6.986, 0.0], [-4.012, -6.986, 0.0], [-4.012, -1.294, 0.0], [-8.024, -1.294, 0.0], [-8.024, -5.692, 2.006], [-10.03, -10.09, 2.006], [-4.012, -5.692, 2.006], [-6.018, -10.09, 2.006], [-4.012, 0.0, 2.006], [-6.018, -4.398, 2.006], [-8.024, 0.0, 2.006], [-2.006, -4.398, 2.006], [-10.03, -8.538, 4.012], [-6.018, -8.538, 4.012], [-6.018, -2.846, 4.012], [-2.006, -2.846, 4.012], [-8.024, -6.986, 4.012], [-4.012, -6.986, 4.012], [-4.012, -1.294, 4.012], [-8.024, -1.294, 4.012], [-8.024, -5.692, 6.018], [-10.03, -10.09, 6.018], [-4.012, -5.692, 6.018], [-6.018, -10.09, 6.018], [-4.012, 0.0, 6.018], [-6.018, -4.398, 6.018], [-8.024, 0.0, 6.018], [-2.006, -4.398, 6.018], [-3.993, -7.023, 7.96], [-8.041, -7.006, 8.007], [-4.026, -1.302, 8.018], [-8.023, -1.286, 8.018], [-6.035, -2.864, 8.062], [-2.002, -2.847, 8.05], [-6.023, -8.541, 8.031], [-10.023, -8.588, 8.076], [-8.043, -5.748, 10.026], [-4.004, -5.678, 9.899], [-4.014, -0.01, 10.022], [-8.03, -0.004, 10.032], [-6.028, -4.449, 10.06], [-2.001, -4.381, 10.095], [-6.028, -10.07, 10.064], [-10.038, -10.073, 10.169], [-4.043, -7.174, 11.699], [-3.895, -1.445, 11.908], [-8.065, -7.237, 11.912], [-6.015, -8.526, 11.851], [-8.049, -1.533, 11.856], [-1.981, -2.86, 11.921], [-10.093, -8.567, 12.036], [-5.931, -3.003, 12.173], [-3.547, -0.076, 14.082], [-8.107, -5.97, 13.948], [-4.212, -5.94, 13.682], [-8.022, -0.6, 14.008], [-2.139, -4.046, 14.137], [-5.472, -9.77, 13.932], [-10.772, -9.633, 14.259], [-5.997, -7.407, 14.984], [-10.34, -6.553, 15.155], [-6.236, -4.346, 14.482], [-3.363, -2.331, 15.944], [-8.532, -2.379, 15.804], [-9.831, -11.846, 15.651], [-4.717, -9.348, 16.406], [-8.212, -7.35, 16.347], [-4.411, -5.316, 16.329], [-9.806, -9.299, 16.627], [-5.614, -7.083, 17.641], [-9.74, -4.631, 16.911], [-5.932, -2.905, 16.61], [-5.833, -11.617, 16.856], [-7.944, -1.502, 18.29], [-7.706, -10.412, 18.162], [-3.486, -8.464, 18.598], [-7.94, -5.871, 18.446], [-3.759, -3.459, 18.393], [-10.379, -10.948, 18.546], [-6.856, -8.364, 19.419], [-2.769, -6.023, 19.018], [-6.604, -3.796, 18.984], [-2.516, -1.349, 19.235], [-8.639, -2.728, 20.521], [-8.644, -11.709, 20.306], [-4.785, -9.252, 20.738], [-8.78, -7.107, 20.666], [-4.588, -4.929, 20.568], [-9.976, -9.353, 20.819], [-5.922, -6.854, 21.526], [-9.944, -4.729, 21.364], [-5.557, -2.483, 21.108], [-5.919, -11.605, 21.591]]}}], "notes_on_the_results": {"notes": ["in cells 1 and 2 the two interfaces together are rich in the semiconductor's anions, as the search could choose among a face's endings and add atoms; a real contact with fewer to draw on could have another barrier", "in 3 of its 4 cells the two crystals have mixed, so the interface isn't abrupt: the barrier there is that of the mixed layer found, and not of the contact's own crystal and face, and the interface energy includes the heat of that reaction, as far as this thin cell and short search let it go", "the search could add or remove atoms at the chemical potentials given, as if from a reservoir, and the interface energy includes what that gained; had the two crystals been their only source, with pure elements left over or the alloy's proportions shifted, the same cells would give 0.57 J/m², or less if those elements reacted in turn"]}, "run_times": ["structure search with the learned potential PET-MAD, 6 runs (158 to 222 atoms): 767 to 1,014 s each on 16 vCPUs (AMD EPYC).", "r²SCAN relaxation in our DFT code, 3 runs (158 to 209 atoms): 116 to 556 s each on 16 vCPUs (AMD EPYC).", "r²SCAN single point in our DFT code (161 atoms): 502 s on 16 vCPUs (AMD EPYC).", "r²SCAN relaxation in our DFT code (222 atoms): 419 s on 60 vCPUs (Intel Xeon).", "r²SCAN single point in our DFT code, 2 runs (209 to 222 atoms): 127 to 240 s each on 60 vCPUs (AMD EPYC, Intel Xeon).", "r²SCAN single point in our DFT code (158 atoms): 500 s on 16 vCPUs (Intel Xeon)."]}